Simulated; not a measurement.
{"stack_from_the_bottom_up": "RhAl(110) | WSi2(110)", "subject": "The electrical resistance and the adhesion of a clean, sharp join of two conductors, as at the floor of a via in a chip's wiring.", "series": ["Sharp joins with RhAl(110) (what changes is the other conductor, and with it the match of the lattices)", "Sharp joins with WSi2(110) (what changes is the other conductor, and with it the match of the lattices)"], "method": {"structure": "Plane-wave PAW r²SCAN in our DFT code, at 0 K, with a smooth cutoff centred on 450 eV and no spin–orbit coupling. The slab has 230 atoms and 140 Å², with vacuum beyond it and a dipole correction. Its crystals share one plane lattice, at which each bulk was relaxed along the normal. Each lead's outer planes keep that bulk's spacing, and the upper ones move as one block. The rest was relaxed with 6 k-points in the plane and 0.2 eV of Gaussian smearing, without spin.", "search": "The learned potentials PET-MAD-XS and PET-MAD proposed forms, in 360 relaxations and short anneals. Those varied each crystal's translation and twin, and the number of each lead's atoms at its face (by whole formula units), which come from or go to its bulk. 2 of 2 independent searches ended within 0.01 J/m² of PET-MAD's lowest. r²SCAN relaxed 6 forms, and the lowest that kept both leads' crystals whole is given. The faces, their terminations and orientation, and the repeat were chosen, and not searched. The interfaces were kept sharp, so mixing and reaction weren't tried.", "resistance": "Landauer transmission at zero bias between two semi-infinite perfect crystals, from plane-wave PAW DFT in our DFT code, in r²SCAN, PBEsol, LAK (the meta-GGA of Lebeda, Aschebrock and Kümmel) and PBEsol+SOC (with spin–orbit coupling), all on one structure. The junction's potential comes from a slab of 460 atoms, with about 15 Å or more of each crystal, k-points that span 38 Å or more, a Gaussian smearing of 0.1 eV and no search for lower electronic states. Each crystal's potential comes from a bulk run of its own. The plane waves fade out smoothly around 450 eV in r²SCAN, 360 eV in PBEsol, 570 eV in LAK and 360 eV in PBEsol+SOC. The conductance per area, G, is averaged over the electrons' energies at 300 K, with the atoms at rest, and is summed over 38 inequivalent k-points in r²SCAN, on a fixed mesh of 12×6. With G₁ and G₂ the perfect crystals' ballistic conductances, the specific resistance is 1/G − (1/G₁ + 1/G₂)/2, a formula that takes the arriving electrons' directions to be randomised. 1 fΩ m² is 10⁻¹⁵ Ω m².", "adhesion": "The work of adhesion parts two materials. A bare lead is left with a perfect, pure face, for which any atoms come from or go to its bulk. Each half keeps the stack's plane lattice, and was shaken and relaxed by r²SCAN, with no search for reconstructions. The energies are single points with 14 k-points and 0.15 eV of smearing, extrapolated to none, each with a search for lower electronic states, which tries other magnetic orders in r²SCAN only. PBEsol and RPBE use r²SCAN's structures, scaled evenly to their own mean volume of the two leads."}, "checks_and_errors": {"resistance": "This method missed its lab check. On sharp joins of 27 pairs of elemental metals, the main method differed from the resistances measured in cold, mostly sputtered multilayers by a factor of 1.8 on average, with 16 too high, and several off by over threefold. A magnet counted by a quarter of the sum of its two spins' resistances. Without the 4 pairs that mix most in those samples the mean factor was 1.6. Where two pairs' measurements differ by over 75%, it ordered them rightly 83% of the time. Through a layer of h-BN it was many orders of magnitude under the one measurement, whose transferred sheet may not have been in clean contact. We found no usable measurement for a conducting liner, a residue or a compound's join. As a second code, SIESTA with TBtrans repeated 88 of our smaller junctions in PBEsol, on the same structures and by the same formula. Of those, 53 had a liner or residue, and 81 were drawn at random. It gave no result on 2 more. It hadn't finished 2 more. Our DFT code's whole resistance differed from SIESTA's by a median 1.9%, and by at most 17%.", "adhesion": "Works of adhesion missed our lab check, on 12 similar pairs, nearly all with Cu. Clean cells at 0 K differed from the measurements, most of which were made hot, by 99% of their size on average (10 too high).", "our_tests_of_these_stacks": "In 12 stacks, longer leads with refined k-points moved the resistance by under 4%, but by 9% through graphene. In eight, denser k-points moved the work by under 1%. Relaxing 4 Å more of each lead moved the work by up to 3%, and the resistance by up to 4% in six joins and by 5, 9 and 21% through three crystalline films. In 12 joins drawn at random, a search of twice the effort from another seed found a form over 0.01 J/m² lower once, by 0.02 J/m². Another orientation can change both values far more. ", "limits": "A real join is often rough, mixed or contaminated. A small repeat has no widely spaced misfit dislocations, and fixes the crystals' orientation and strain."}, "layers_in_r²SCAN": {"lower RhAl": {"crystal": "CsCl type", "surface_cells": 11, "principal_strains_in_the_plane_percent": [2.1, -0.8], "strain_along_the_normal_percent": -0.5}, "upper WSi2": {"crystal": "C11b", "surface_cells": 8, "principal_strains_in_the_plane_percent": [0.8, -2.1], "strain_along_the_normal_percent": 0.3, "least_angle_between_its_closest_rows_and_those_of_the_crystal_below_deg": 13}, "atoms_added_to_the_lower_and_the_upper_lead's_perfect_face": [0, 0]}, "resistance": {"by_method": {"r²SCAN": {"specific_resistance_fOhm_m2": 15.3, "conductance_per_fOhm_m2": 0.04895, "perfect_crystal's_ballistic_conductance_per_fOhm_m2": {"lower RhAl": 0.419, "upper WSi2": 0.128}, "percent_of_channels_reflected": {"lower RhAl": 88.3, "upper WSi2": 61.9}, "percent_that_must_reflect_for_want_of_a_channel_at_the_same_wavevector_of_this_cell": {"lower RhAl": 69.0, "upper WSi2": 0.0}, "change_in_the_resistance_on_every_other_k_point_percent": 0.8}, "PBEsol": {"specific_resistance_fOhm_m2": 14.8, "conductance_per_fOhm_m2": 0.05073, "perfect_crystal's_ballistic_conductance_per_fOhm_m2": {"lower RhAl": 0.426, "upper WSi2": 0.134}, "percent_of_channels_reflected": {"lower RhAl": 88.1, "upper WSi2": 62.1}, "percent_that_must_reflect_for_want_of_a_channel_at_the_same_wavevector_of_this_cell": {"lower RhAl": 68.0, "upper WSi2": 0.0}, "change_in_the_resistance_on_every_other_k_point_percent": 0.7}, "LAK": {"specific_resistance_fOhm_m2": 16.0, "conductance_per_fOhm_m2": 0.04719, "perfect_crystal's_ballistic_conductance_per_fOhm_m2": {"lower RhAl": 0.406, "upper WSi2": 0.127}, "percent_of_channels_reflected": {"lower RhAl": 88.4, "upper WSi2": 62.7}, "percent_that_must_reflect_for_want_of_a_channel_at_the_same_wavevector_of_this_cell": {"lower RhAl": 69.0, "upper WSi2": 0.0}, "change_in_the_resistance_on_every_other_k_point_percent": 6.5}, "PBEsol+SOC": {"specific_resistance_fOhm_m2": 15.0, "conductance_per_fOhm_m2": 0.04982, "perfect_crystal's_ballistic_conductance_per_fOhm_m2": {"lower RhAl": 0.424, "upper WSi2": 0.128}, "percent_of_channels_reflected": {"lower RhAl": 88.3, "upper WSi2": 60.9}, "percent_that_must_reflect_for_want_of_a_channel_at_the_same_wavevector_of_this_cell": {"lower RhAl": 70.0, "upper WSi2": 0.0}, "change_in_the_resistance_on_every_other_k_point_percent": -2.0}}, "range_across_methods_as_percent_of_their_mean": 7.9, "what_it_adds_to_a_via_of_10_by_10_nm_in_r²SCAN_ohm": 153, "specific_resistance_if_the_join_scattered_every_electron_at_random_from_r²SCAN's_leads_fOhm_m2": 5.08}, "adhesion": {"lower RhAl | upper WSi2": {"work_of_adhesion_J_m2": {"r²SCAN": 2.9, "PBEsol": 3.17, "RPBE": 2.43}, "work_functions_of_the_parted_faces_in_r²SCAN_eV": {"lower half": 4.91, "upper half": 4.23}}}, "with_copper_for_comparison": {"Cu(111) | WSi2(110)": {"specific_resistance_fOhm_m2": {"r²SCAN": 11.6, "PBEsol": 10.9, "LAK": 11.8, "PBEsol+SOC": 11.1}, "work_of_adhesion_J_m2": {"r²SCAN": 3.0, "PBEsol": 3.28, "RPBE": 2.36}}}, "bonds_and_charges_in_r²SCAN": {"lower RhAl | upper WSi2": {"spacing_of_the_two_first_layers_A": 2.32, "their_ranges_of_heights_A": [0.52, 0.32], "pairs_of_the_two_materials": {"Al-Si": {"shortest_A": 2.55, "within_2.78_A": {"per_nm2": 7.1, "mean_A": 2.61}}, "Al-W": {"shortest_A": 2.56, "within_3.19_A": {"per_nm2": 7.9, "mean_A": 2.87}}, "Rh-Si": {"shortest_A": 2.39, "within_3.04_A": {"per_nm2": 12.9, "mean_A": 2.61}}, "Rh-W": {"shortest_A": 2.5, "within_3.44_A": {"per_nm2": 10.7, "mean_A": 3.01}}}, "atoms_at_the_interface": {"lower RhAl": {"Al": {"atoms": 11, "mean_bader_charge_e": 2.01}, "Rh": {"atoms": 11, "mean_bader_charge_e": -1.82}}, "upper WSi2": {"W": {"atoms": 8, "mean_bader_charge_e": -0.09}, "Si": {"atoms": 16, "mean_bader_charge_e": -0.07}}}}, "the leads' deeper relaxed planes": {"lower RhAl": {"Al": {"atoms": 22, "mean_bader_charge_e": 2.12}, "Rh": {"atoms": 22, "mean_bader_charge_e": -2.13}}, "upper WSi2": {"W": {"atoms": 16, "mean_bader_charge_e": 0.09}, "Si": {"atoms": 32, "mean_bader_charge_e": -0.04}}}, "net_bader_charge_e_per_nm2": {"lower RhAl": 1.1, "upper WSi2": -1.1}}, "notes": ["In r²SCAN, PBEsol, LAK and PBEsol+SOC: a crystal has few channels. "], "structure": {"about": "The relaxed slab. Its first 44 atoms and its next 48 are perfect crystal, which the lower and the upper lead continue.", "cell_A": [[8.9824, 0.0, 0.0], [0.5511, 15.5734, 0.0], [0.0, 0.0, 33.0]], "atoms_A": [["Al", 2.475, 0.708, 8.597], ["Al", 7.059, 14.866, 8.597], ["Al", 2.109, 13.45, 8.597], ["Al", 6.142, 12.034, 8.597], ["Al", 1.192, 10.618, 8.597], ["Al", 5.225, 9.202, 8.597], ["Al", 0.276, 7.787, 8.597], ["Al", 4.308, 6.371, 8.597], ["Al", 8.341, 4.955, 8.597], ["Al", 3.392, 3.539, 8.597], ["Al", 7.424, 2.124, 8.597], ["Rh", 0.917, 2.832, 8.597], ["Rh", 4.95, 1.416, 8.597], ["Rh", 0.0, 0.0, 8.597], ["Rh", 4.584, 14.158, 8.597], ["Rh", 8.617, 12.742, 8.597], ["Rh", 3.667, 11.326, 8.597], ["Rh", 7.7, 9.91, 8.597], ["Rh", 2.75, 8.495, 8.597], ["Rh", 6.783, 7.079, 8.597], ["Rh", 1.834, 5.663, 8.597], ["Rh", 5.866, 4.247, 8.597], ["Al", 0.458, 1.416, 6.5], ["Al", 4.491, 0.0, 6.5], ["Al", 9.075, 14.158, 6.5], ["Al", 4.126, 12.742, 6.5], ["Al", 8.158, 11.326, 6.5], ["Al", 3.209, 9.91, 6.5], ["Al", 7.242, 8.495, 6.5], ["Al", 2.292, 7.079, 6.5], ["Al", 6.325, 5.663, 6.5], ["Al", 1.375, 4.247, 6.5], ["Al", 5.408, 2.832, 6.5], ["Rh", 7.883, 3.539, 6.5], ["Rh", 2.933, 2.124, 6.5], ["Rh", 6.966, 0.708, 6.5], ["Rh", 2.568, 14.866, 6.5], ["Rh", 6.6, 13.45, 6.5], ["Rh", 1.651, 12.034, 6.5], ["Rh", 5.684, 10.618, 6.5], ["Rh", 0.734, 9.202, 6.5], ["Rh", 4.767, 7.787, 6.5], ["Rh", 8.8, 6.371, 6.5], ["Rh", 3.85, 4.955, 6.5], ["W", 4.219, 0.891, 24.051], ["W", 2.387, 12.571, 24.051], ["W", 8.986, 8.678, 24.051], ["W", 6.603, 4.784, 24.051], ["W", 2.111, 4.784, 24.051], ["W", 8.71, 0.891, 24.051], ["W", 6.878, 12.571, 24.051], ["W", 4.495, 8.678, 24.051], ["Si", 2.489, 15.163, 24.051], ["Si", 9.088, 11.27, 24.051], ["Si", 6.704, 7.377, 24.051], ["Si", 4.321, 3.483, 24.051], ["Si", 8.812, 3.483, 24.051], ["Si", 6.98, 15.163, 24.051], ["Si", 4.597, 11.27, 24.051], ["Si", 2.213, 7.377, 24.051], ["Si", 2.01, 2.192, 24.051], ["Si", 9.16, 13.872, 24.051], ["Si", 6.776, 9.979, 24.051], ["Si", 4.393, 6.085, 24.051], ["Si", 8.884, 6.085, 24.051], ["Si", 6.501, 2.192, 24.051], ["Si", 4.669, 13.872, 24.051], ["Si", 2.285, 9.979, 24.051], ["W", 3.579, 14.518, 26.328], ["W", 1.195, 10.624, 26.328], ["W", 7.794, 6.731, 26.328], ["W", 5.411, 2.838, 26.328], ["W", 0.92, 2.838, 26.328], ["W", 8.07, 14.518, 26.328], ["W", 5.686, 10.624, 26.328], ["W", 3.303, 6.731, 26.328], ["Si", 1.297, 13.217, 26.328], ["Si", 7.896, 9.323, 26.328], ["Si", 5.513, 5.43, 26.328], ["Si", 3.129, 1.537, 26.328], ["Si", 7.62, 1.537, 26.328], ["Si", 5.788, 13.217, 26.328], ["Si", 3.405, 9.323, 26.328], ["Si", 1.021, 5.43, 26.328], ["Si", 0.818, 0.245, 26.328], ["Si", 7.968, 11.925, 26.328], ["Si", 5.585, 8.032, 26.328], ["Si", 3.201, 4.139, 26.328], ["Si", 7.693, 4.139, 26.328], ["Si", 5.309, 0.245, 26.328], ["Si", 3.477, 11.925, 26.328], ["Si", 1.094, 8.032, 26.328], ["Al", 9.077, 14.232, 14.891], ["Al", 4.238, 12.824, 14.906], ["Al", 8.292, 11.193, 14.859], ["Al", 3.081, 10.035, 14.858], ["Al", 7.138, 8.409, 14.904], ["Al", 2.293, 7.005, 14.89], ["Al", 6.485, 5.708, 14.924], ["Al", 1.394, 4.226, 14.846], ["Al", 5.409, 2.833, 14.641], ["Al", 0.441, 1.44, 14.846], ["Al", 4.883, 15.532, 14.925], ["Rh", 6.686, 0.69, 15.156], ["Rh", 2.494, 15.001, 14.75], ["Rh", 6.79, 13.204, 15.049], ["Rh", 1.813, 12.199, 14.938], ["Rh", 5.681, 10.609, 14.688], ["Rh", 0.58, 9.038, 14.935], ["Rh", 4.591, 8.006, 15.023], ["Rh", 8.876, 6.24, 14.749], ["Rh", 4.133, 4.977, 15.157], ["Rh", 7.872, 3.439, 14.927], ["Rh", 2.946, 2.229, 14.926], ["Al", 7.068, 14.832, 12.898], ["Al", 2.13, 13.472, 12.775], ["Al", 6.185, 12.068, 12.769], ["Al", 1.194, 10.619, 12.84], ["Al", 5.183, 9.166, 12.761], ["Al", 9.239, 7.765, 12.773], ["Al", 4.3, 6.401, 12.893], ["Al", 8.348, 4.915, 12.77], ["Al", 3.412, 3.598, 12.811], ["Al", 7.405, 2.066, 12.811], ["Al", 2.468, 0.749, 12.771], ["Rh", 4.927, 1.381, 12.778], ["Rh", 8.948, 0.026, 12.754], ["Rh", 4.623, 14.154, 12.778], ["Rh", 8.664, 12.739, 12.791], ["Rh", 3.657, 11.35, 12.743], ["Rh", 7.712, 9.886, 12.743], ["Rh", 2.703, 8.496, 12.787], ["Rh", 6.746, 7.083, 12.774], ["Rh", 1.868, 5.637, 12.753], ["Rh", 5.89, 4.282, 12.777], ["Rh", 0.917, 2.832, 12.761], ["Al", 4.496, -0.01, 10.666], ["Al", 9.08, 14.154, 10.683], ["Al", 4.134, 12.745, 10.673], ["Al", 8.167, 11.327, 10.686], ["Al", 3.2, 9.91, 10.686], ["Al", 7.234, 8.492, 10.671], ["Al", 2.287, 7.081, 10.682], ["Al", 6.32, 5.673, 10.666], ["Al", 1.382, 4.248, 10.664], ["Al", 5.408, 2.831, 10.686], ["Al", 0.451, 1.415, 10.665], ["Rh", 2.938, 2.131, 10.695], ["Rh", 6.952, 0.7, 10.704], ["Rh", 2.579, 14.871, 10.685], ["Rh", 6.619, 13.452, 10.692], ["Rh", 1.65, 12.037, 10.683], ["Rh", 5.684, 10.619, 10.693], ["Rh", 0.735, 9.201, 10.682], ["Rh", 4.749, 7.784, 10.689], ["Rh", 8.788, 6.366, 10.684], ["Rh", 3.865, 4.963, 10.703], ["Rh", 7.878, 3.532, 10.695], ["W", 7.771, 6.731, 17.313], ["W", 5.411, 2.836, 17.203], ["W", 3.602, 14.517, 17.313], ["W", 1.196, 10.623, 17.285], ["W", 5.687, 10.627, 17.187], ["W", 3.306, 6.716, 17.364], ["W", 0.919, 2.835, 17.194], ["W", 8.068, 14.532, 17.365], ["Si", 5.48, 5.474, 17.251], ["Si", 3.104, 1.471, 17.221], ["Si", 1.27, 13.215, 17.131], ["Si", 7.959, 9.351, 17.198], ["Si", 3.388, 9.23, 17.279], ["Si", 0.989, 5.521, 17.051], ["Si", 7.685, 1.56, 17.195], ["Si", 5.781, 13.268, 17.215], ["Si", 5.591, 7.983, 17.202], ["Si", 3.136, 4.11, 17.194], ["Si", 0.851, 0.151, 17.05], ["Si", 7.986, 12.02, 17.271], ["Si", 3.413, 11.897, 17.198], ["Si", 1.123, 8.031, 17.13], ["Si", 7.718, 4.202, 17.22], ["Si", 5.343, 0.201, 17.25], ["W", 6.593, 4.775, 19.508], ["W", 4.229, 0.9, 19.508], ["W", 2.402, 12.572, 19.511], ["W", 8.971, 8.675, 19.51], ["W", 4.497, 8.682, 19.526], ["W", 2.102, 4.764, 19.518], ["W", 8.721, 0.911, 19.52], ["W", 6.878, 12.566, 19.526], ["Si", 4.311, 3.484, 19.46], ["Si", 2.482, 15.164, 19.476], ["Si", 9.096, 11.272, 19.497], ["Si", 6.691, 7.379, 19.51], ["Si", 2.185, 7.364, 19.503], ["Si", 8.818, 3.492, 19.471], ["Si", 6.987, 15.174, 19.524], ["Si", 4.599, 11.268, 19.476], ["Si", 4.387, 6.075, 19.523], ["Si", 2.004, 2.182, 19.472], ["Si", 9.188, 13.883, 19.504], ["Si", 6.774, 9.98, 19.474], ["Si", 2.277, 9.975, 19.498], ["Si", 8.891, 6.083, 19.475], ["Si", 6.511, 2.191, 19.461], ["Si", 4.681, 13.868, 19.513], ["W", 5.411, 2.837, 21.782], ["W", 3.578, 14.521, 21.786], ["W", 1.195, 10.624, 21.785], ["W", 7.795, 6.728, 21.785], ["W", 3.303, 6.734, 21.788], ["W", 0.92, 2.837, 21.782], ["W", 8.07, 14.514, 21.788], ["W", 5.687, 10.624, 21.791], ["Si", 3.127, 1.541, 21.766], ["Si", 1.299, 13.218, 21.778], ["Si", 7.889, 9.323, 21.763], ["Si", 5.509, 5.426, 21.776], ["Si", 1.016, 5.428, 21.77], ["Si", 7.62, 1.54, 21.759], ["Si", 5.785, 13.217, 21.781], ["Si", 3.401, 9.327, 21.772], ["Si", 3.202, 4.135, 21.759], ["Si", 0.824, 0.246, 21.77], ["Si", 7.972, 11.921, 21.773], ["Si", 5.588, 8.031, 21.782], ["Si", 1.091, 8.03, 21.777], ["Si", 7.695, 4.134, 21.766], ["Si", 5.313, 0.249, 21.777], ["Si", 3.484, 11.925, 21.764]]}, "run_times": ["r²SCAN relaxation of a bulk crystal, in our DFT code, 2 runs (2 to 3 atoms): 11 to 17 s each on 16 vCPUs (AMD EPYC, Intel Xeon).", "r²SCAN relaxation of the bulk crystals on their common plane lattice, in our DFT code (3 atoms): 86 s on 16 vCPUs (Intel Xeon).", "search for the stack's forms with the learned potentials PET-MAD-XS and PET-MAD, 2 runs (230 atoms): 1,063 to 1,183 s each on 16 vCPUs (AMD EPYC).", "r²SCAN relaxation of the stack, in our DFT code, 4 runs (228 to 230 atoms): 751 to 3,060 s each on 32 vCPUs (AMD EPYC 9755, Intel Xeon).", "r²SCAN relaxation of the stack, in our DFT code, 2 runs (227 to 230 atoms): 32 to 55 s each on one H100.", "r²SCAN single point of a strained bulk crystal, in our DFT code, 2 runs (2 to 3 atoms): 46 to 57 s each on 16 vCPUs (AMD EPYC, Intel Xeon).", "r²SCAN single point, in our DFT code, 3 runs (110 to 230 atoms): 35 to 73 s each on one H100.", "r²SCAN relaxation of one of the parted halves, in our DFT code, 2 runs (110 to 120 atoms): 11 to 14 s each on one H100.", "PBEsol relaxation of a bulk crystal, in our DFT code, 2 runs (2 to 3 atoms): 8 to 21 s each on 16 vCPUs (AMD EPYC).", "PBEsol single point, in our DFT code, 3 runs (110 to 230 atoms): 25 to 39 s each on one H100.", "RPBE relaxation of a bulk crystal, in our DFT code, 2 runs (2 to 3 atoms): 9 to 21 s each on 16 vCPUs (AMD EPYC).", "RPBE single point, in our DFT code, 3 runs (110 to 230 atoms): 22 to 39 s each on one H100.", "r²SCAN transmission in our DFT code (460 atoms): 228 s on one H100.", "PBEsol transmission in our DFT code (460 atoms): 193 s on one H100.", "LAK transmission in our DFT code (460 atoms): 557 s on one H100.", "transmission in our DFT code, with no result as it passed its time limit: 7,204 s on one H100.", "LAK transmission in our DFT code, in which at least one calculation stopped for want of memory: 291 s on 32 vCPUs (AMD EPYC).", "PBEsol+SOC transmission in our DFT code (460 atoms): 1,340 s on one H100."]}